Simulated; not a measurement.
{"formula": "YCoNiP2", "space_group": "I-4m2", "property": "band gap", "method": {"name": "HSE06, without phonons or spin–orbit coupling", "program": "dft", "known_error": "In our tests HSE06 closed several narrow gaps, of up to 0.3 eV, and an optical one of 0.75 eV. A zero can also be false where the real crystal has a lower symmetry."}, "notes": ["The run keeps the crystal's symmetry, so it could miss a gap that needs orbitals or charges to order.", "The remaining notes are on the crystal's structure and ground state.", "r²SCAN puts the magnetic metals Cr, Fe and Co too low in energy beside many of their compounds, so one that has been made can seem unstable, most of all where that element is among its competing phases.", "r²SCAN can give a metal moments that are too large, or that the real one lacks, and can choose the wrong order."], "structure": {"cell": {"a": 3.824, "c": 9.478}, "sites": [["Y", "2a", 0, 0, 0], ["Co", "2c", 0, 0.5, 0.25], ["Ni", "2d", 0, 0.5, 0.75], ["P", "4e", 0, 0, 0.3766]], "relaxed_in": "r²SCAN", "starting_structure": "a calculated one from the Open Quantum Materials Database"}, "values": {"band_gap_eV": 0.0}, "ground_state": {"method": "r²SCAN", "program": "dft", "energy_above_hull_meV_per_atom": 27, "band_gap_eV": 0.0, "magnetic_order": "antiferromagnetic"}, "run_times": {"this_property": ["HSE06 single point with band energies (10 atoms, 147 k-points, bands at 12 k-points, spin-polarised): 84 s on 16 vCPUs (AMD EPYC).", "HSE06 single point (10 atoms, 147 k-points, spin-polarised): 55 s on 16 vCPUs (AMD EPYC).", "Together these used 37 vCPU-minutes."]}}